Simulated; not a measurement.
{"material": "amorphous Al₀.₆Si₀.₄O₁.₇ on 4H-SiC", "family": "amorphous insulators on GaN and silicon carbide", "design": {"channel": "4H-SiC", "host": "Al", "guest": "Si", "share": 0.4, "nitrogen": 0}, "what": "one cell of amorphous Al₀.₆Si₀.₄O₁.₇", "formula": "Al26O73Si17", "method": "Quenched from the melt with the learned potential PET-MAD, which also gave the vibrations, and relaxed with its cell in r²SCAN (our DFT code). The gap with vibrations is from one snapshot, so its difference from the gap at rest is noisy. A gap is at Γ. It passes over one filled level for every 20 anions, and up to as many empty ones that are spread over fewer than ten atoms. The optical permittivity is from r²SCAN in VASP.", "check_against_measurements": {"summary": "Barriers for holes were compared with 18 photoemission values from three groups, mostly of simple oxides on GaN. A change of insulator within one group's values was 0.63 eV off, against 1.03 eV for predicting no change, but among the metal oxides alone it was hardly better than predicting no change. Barriers for electrons failed the same check (1.6 eV off, no better than no change), and oxynitrides, the interface's own dipole and the other properties are unchecked.", "properties": {"barrier for holes": {"bar": "missed, with an error in a change of 0.63 eV, where 0.5 was allowed and predicting no change gives 1.03", "least_change_taken_as_resolved": "0.65 eV"}}, "failed": {"barrier for electrons": "an error in a change of 1.63 eV, against a bar of 0.50 and 1.60 for predicting no change"}}, "caveats": ["The hybrid's gaps of these glasses can miss those of real films by about 2 eV either way. Silica's is 9.9 eV against a measured 8.9 (Afanas'ev and Stesmans, 2000), and MgO's barriers on GaN are 2.3 eV for holes and 0.1 for electrons, against a measured 1.2 and 2.8 (Supardan and colleagues, 2019)."], "caution": "Some of these results are doubtful; see the notes after them.", "quench_ps": 13.8, "partly_crystallised": false, "density_g_cm3": 2.517, "optical_permittivity_zz": 2.374, "gap_ev": {"r2scan": 4.791, "hse06": 5.903, "dielectric_dependent_pbe0": 8.409, "dielectric_dependent_pbe0_with_vibrations": 8.088}, "cations": {"Al": {"anions_around": 4.192, "median_bond_angstrom": 1.792}, "Si": {"anions_around": 4.0, "median_bond_angstrom": 1.613}}, "largest_force_left_ev_angstrom": 0.032, "structure_from_learned_potential": {"lattice_angstrom": [[11.629, 0.0, 0.0], [0.0, 11.629, 0.0], [0.0, 0.0, 11.629]], "sites_fractional": [["O", 0.1148, 0.052, 0.1271], ["Al", 0.4734, 0.3662, 0.2246], ["O", 0.4308, 0.2607, 0.9674], ["O", 0.6558, 0.1383, 0.6825], ["Al", 0.0564, 0.2648, 0.93], ["O", 0.8682, 0.007, 0.1023], ["Si", 0.9424, 0.8797, 0.3896], ["Si", 0.1067, 0.6533, 0.7826], ["Si", 0.698, 0.4715, 0.5937], ["O", 0.2873, 0.34, 0.7643], ["O", 0.0211, 0.409, 0.9057], ["Al", 0.3051, 0.5923, 0.9002], ["O", 0.0487, 0.4189, 0.172], ["Si", 0.4576, 0.1701, 0.0682], ["O", 0.894, 0.0919, 0.6144], ["Si", 0.0661, 0.5549, 0.2053], ["Al", 0.2044, 0.9603, 0.3733], ["Al", 0.9093, 0.9413, 0.6501], ["O", 0.6233, 0.9829, 0.2394], ["Si", 0.147, 0.5498, 0.4549], ["O", 0.124, 0.7544, 0.6965], ["O", 0.7183, 0.3362, 0.6335], ["O", 0.5393, 0.0694, 0.0214], ["O", 0.225, 0.5756, 0.7632], ["O", 0.7075, 0.9136, 0.9689], ["Si", 0.3782, 0.8412, 0.998], ["O", 0.6467, 0.0188, 0.5072], ["O", 0.0576, 0.9458, 0.3482], ["Si", 0.8313, 0.8878, 0.0443], ["O", 0.8229, 0.5161, 0.5558], ["O", 0.616, 0.474, 0.4811], ["Si", 0.2943, 0.1327, 0.5387], ["O", 0.9654, 0.8544, 0.5309], ["O", 0.2608, 0.0948, 0.41], ["O", 0.3065, 0.4661, 0.9812], ["O", 0.148, 0.7722, 0.1331], ["O", 0.2431, 0.6323, 0.5174], ["Al", 0.8488, 0.6985, 0.2163], ["Si", 0.2448, 0.0155, 0.1227], ["O", 0.3338, 0.1185, 0.1119], ["O", 0.9476, 0.2012, 0.2521], ["Al", 0.579, 0.592, 0.8174], ["Al", 0.0449, 0.7396, 0.029], ["O", 0.9372, 0.8263, 0.9789], ["Al", 0.9254, 0.323, 0.1512], ["Al", 0.1109, 0.8571, 0.5941], ["Si", 0.718, 0.4174, 0.9247], ["O", 0.4749, 0.8604, 0.1039], ["O", 0.8323, 0.9606, 0.3804], ["O", 0.6127, 0.5052, 0.9328], ["O", 0.9351, 0.3374, 0.4654], ["Al", 0.5472, 0.0343, 0.621], ["O", 0.4546, 0.6386, 0.4396], ["O", 0.1804, 0.1424, 0.6139], ["Al", 0.0537, 0.1172, 0.6866], ["Al", 0.8623, 0.2616, 0.3616], ["O", 0.976, 0.635, 0.1325], ["O", 0.815, 0.4746, 0.8445], ["O", 0.9856, 0.5907, 0.7719], ["O", 0.4048, 0.4818, 0.5886], ["Al", 0.3129, 0.3259, 0.9075], ["Al", 0.4797, 0.8001, 0.7484], ["O", 0.2718, 0.9252, 0.0189], ["Al", 0.6049, 0.959, 0.0929], ["Al", 0.3791, 0.3407, 0.6513], ["O", 0.4256, 0.6069, 0.8035], ["O", 0.3389, 0.2694, 0.5161], ["O", 0.4071, 0.8451, 0.8681], ["O", 0.9563, 0.3851, 0.6864], ["O", 0.3957, 0.7474, 0.6332], ["O", 0.8094, 0.3611, 0.2532], ["Si", 0.4832, 0.5104, 0.4674], ["O", 0.771, 0.5755, 0.2238], ["Al", 0.2219, 0.4019, 0.1005], ["Al", 0.3042, 0.3427, 0.3799], ["O", 0.4053, 0.0725, 0.5976], ["O", 0.9183, 0.7585, 0.33], ["O", 0.8071, 0.8918, 0.7386], ["O", 0.0564, 0.9654, 0.6873], ["O", 0.1986, 0.5597, 0.1457], ["Al", 0.3599, 0.7588, 0.4792], ["O", 0.7776, 0.7995, 0.136], ["Al", 0.9764, 0.1013, 0.1377], ["Al", 0.3348, 0.6061, 0.657], ["O", 0.7542, 0.1728, 0.4136], ["Al", 0.6848, 0.8746, 0.8142], ["O", 0.0423, 0.1753, 0.8179], ["Al", 0.7558, 0.1244, 0.56], ["O", 0.1913, 0.2891, 0.0003], ["O", 0.5646, 0.9254, 0.7229], ["O", 0.3451, 0.7179, 0.243], ["O", 0.3119, 0.3571, 0.2191], ["Si", 0.9467, 0.4605, 0.8039], ["O", 0.4326, 0.8646, 0.4003], ["O", 0.0895, 0.5977, 0.3336], ["Si", 0.6382, 0.2709, 0.7305], ["O", 0.2231, 0.8609, 0.4913], ["O", 0.5116, 0.2315, 0.1812], ["O", 0.0417, 0.5327, 0.5418], ["O", 0.1313, 0.6766, 0.92], ["Si", 0.2574, 0.6915, 0.1442], ["O", 0.7744, 0.4042, 0.0564], ["O", 0.1948, 0.4265, 0.4207], ["Al", 0.4142, 0.855, 0.2564], ["O", 0.4418, 0.4115, 0.3725], ["O", 0.6837, 0.2963, 0.8604], ["Al", 0.6994, 0.0224, 0.3612], ["O", 0.5085, 0.3009, 0.7081], ["O", 0.6092, 0.7401, 0.8144], ["O", 0.3344, 0.7008, 0.0199], ["Si", 0.9398, 0.4389, 0.5581], ["O", 0.5892, 0.4507, 0.193], ["O", 0.6331, 0.541, 0.6905], ["Si", 0.7245, 0.4547, 0.185], ["O", 0.962, 0.2258, 0.0431], ["O", 0.2839, 0.9428, 0.2401]]}, "structure_after_r2scan": {"lattice_angstrom": [[11.327, -0.254, -0.444], [-0.254, 12.121, -0.059], [-0.444, -0.059, 11.298]], "sites_fractional": [["O", 0.121, 0.0574, 0.1298], ["Al", 0.4748, 0.3588, 0.2279], ["O", 0.4457, 0.2761, 0.997], ["O", 0.6743, 0.1716, 0.6616], ["Al", 0.0619, 0.2621, 0.9262], ["O", 0.8663, 0.0094, 0.1272], ["Si", 0.9377, 0.87, 0.3859], ["Si", 0.1043, 0.654, 0.7817], ["Si", 0.6874, 0.5082, 0.5848], ["O", 0.2972, 0.3668, 0.7752], ["O", 0.0411, 0.4015, 0.896], ["Al", 0.3367, 0.5827, 0.9097], ["O", 0.0543, 0.424, 0.1575], ["Si", 0.4697, 0.1733, 0.0844], ["O", 0.9104, 0.0827, 0.6056], ["Si", 0.0675, 0.5548, 0.2049], ["Al", 0.2029, 0.955, 0.3662], ["Al", 0.9172, 0.9402, 0.6486], ["O", 0.5858, 0.9518, 0.2425], ["Si", 0.1267, 0.5094, 0.462], ["O", 0.1214, 0.7537, 0.6972], ["O", 0.6533, 0.378, 0.6082], ["O", 0.5714, 0.0969, 0.0421], ["O", 0.2328, 0.5952, 0.7888], ["O", 0.7065, 0.9217, 0.9764], ["Si", 0.3524, 0.8428, 0.9737], ["O", 0.6619, 0.0168, 0.5189], ["O", 0.0489, 0.9464, 0.3462], ["Si", 0.8308, 0.8922, 0.0639], ["O", 0.8146, 0.5008, 0.5303], ["O", 0.5988, 0.5582, 0.4819], ["Si", 0.3021, 0.1357, 0.5395], ["O", 0.9636, 0.8518, 0.5318], ["O", 0.2532, 0.0867, 0.4125], ["O", 0.3211, 0.4703, 0.0013], ["O", 0.1525, 0.7675, 0.1447], ["O", 0.2007, 0.5874, 0.5571], ["Al", 0.8503, 0.69, 0.2143], ["Si", 0.2465, 0.0092, 0.1135], ["O", 0.3464, 0.0991, 0.0848], ["O", 0.9544, 0.2097, 0.2519], ["Al", 0.599, 0.6126, 0.8197], ["Al", 0.0348, 0.7438, 0.0358], ["O", 0.9367, 0.8432, 0.9975], ["Al", 0.9266, 0.3244, 0.1437], ["Al", 0.1171, 0.8528, 0.5948], ["Si", 0.7379, 0.44, 0.9231], ["O", 0.4659, 0.8764, 0.0642], ["O", 0.8124, 0.9235, 0.3703], ["O", 0.6386, 0.527, 0.9383], ["O", 0.8529, 0.2795, 0.498], ["Al", 0.5641, 0.0482, 0.6252], ["O", 0.3845, 0.6309, 0.4244], ["O", 0.1978, 0.15, 0.6242], ["Al", 0.0686, 0.1089, 0.6852], ["Al", 0.8444, 0.2402, 0.3452], ["O", 0.9729, 0.6321, 0.1301], ["O", 0.8486, 0.5057, 0.8734], ["O", 0.0059, 0.5626, 0.7301], ["O", 0.4075, 0.4846, 0.5929], ["Al", 0.3255, 0.3352, 0.9221], ["Al", 0.4765, 0.8171, 0.7435], ["O", 0.2438, 0.9156, 0.0065], ["Al", 0.595, 0.9638, 0.0814], ["Al", 0.3793, 0.3473, 0.6572], ["O", 0.4433, 0.5939, 0.8058], ["O", 0.3429, 0.2696, 0.515], ["O", 0.3706, 0.8427, 0.8381], ["O", 0.9036, 0.3709, 0.6998], ["O", 0.3978, 0.7359, 0.6303], ["O", 0.8169, 0.36, 0.2606], ["Si", 0.4592, 0.5286, 0.4639], ["O", 0.7731, 0.5684, 0.2265], ["Al", 0.2185, 0.4092, 0.1042], ["Al", 0.311, 0.3399, 0.3772], ["O", 0.4187, 0.0777, 0.5936], ["O", 0.9346, 0.7494, 0.3296], ["O", 0.8171, 0.8989, 0.7439], ["O", 0.0758, 0.9638, 0.6855], ["O", 0.2073, 0.5684, 0.1614], ["Al", 0.363, 0.7678, 0.4769], ["O", 0.7763, 0.7942, 0.1408], ["Al", 0.9821, 0.1081, 0.14], ["Al", 0.3274, 0.5992, 0.6645], ["O", 0.7466, 0.1353, 0.3765], ["Al", 0.6944, 0.8848, 0.8178], ["O", 0.0508, 0.1689, 0.816], ["Al", 0.7757, 0.1376, 0.544], ["O", 0.2013, 0.2926, 0.0041], ["O", 0.5681, 0.942, 0.7321], ["O", 0.378, 0.74, 0.2267], ["O", 0.3131, 0.3503, 0.2178], ["Si", 0.9546, 0.4599, 0.8025], ["O", 0.4513, 0.8661, 0.4148], ["O", 0.066, 0.5728, 0.3443], ["Si", 0.6333, 0.2917, 0.7143], ["O", 0.2244, 0.8494, 0.4834], ["O", 0.5039, 0.2211, 0.2187], ["O", 0.0239, 0.4327, 0.5148], ["O", 0.0833, 0.6796, 0.9165], ["Si", 0.2673, 0.6974, 0.145], ["O", 0.7886, 0.4013, 0.0602], ["O", 0.2016, 0.4202, 0.4018], ["Al", 0.4414, 0.8754, 0.2617], ["O", 0.4517, 0.4166, 0.3783], ["O", 0.7016, 0.3308, 0.8412], ["Al", 0.6869, 0.9954, 0.3663], ["O", 0.4955, 0.2785, 0.7245], ["O", 0.6057, 0.7588, 0.8184], ["O", 0.3208, 0.7044, 0.0067], ["Si", 0.8993, 0.3989, 0.5606], ["O", 0.5925, 0.4329, 0.1821], ["O", 0.6779, 0.577, 0.7027], ["Si", 0.731, 0.4482, 0.1866], ["O", 0.9645, 0.2254, 0.0384], ["O", 0.2953, 0.947, 0.2389]]}, "notes_on_the_results": {"known_limit": "Against 12 measured cases on GaN and SiC, ten of this method's conduction edges were within about 0.8 eV, as often high as low. MgO's was about 3 eV too low, and that of an oxide of Al and Ti 1.5 eV too high. So a change in the barrier for electrons between insulators was no better than predicting none. "}, "run_times": ["r²SCAN and HSE06 on the channel's crystal in our DFT code (8 atoms): 8 s on 16 vCPUs (Intel Xeon).", "melt, quench and vibrations of the glass with PET-MAD, 6 runs (116 atoms): 2,317 to 2,415 s each on 4 vCPUs (AMD EPYC).", "r²SCAN relaxation of the glass in our DFT code, 6 runs (116 atoms): 118 to 211 s each on 16 vCPUs (AMD EPYC, Intel Xeon).", "levels of the glass in our DFT code, once with HSE06 and twice with dielectric-dependent PBE0, 6 runs (116 atoms): 167 to 314 s each on 16 vCPUs (AMD EPYC, Intel Xeon).", "melt and quench of the insulator on the channel with PET-MAD, 10 runs (288 atoms): 636 to 1,595 s each on 16 vCPUs (AMD EPYC, Intel Xeon).", "r²SCAN relaxation of the stack in our DFT code, 10 runs (384 atoms): 119 to 288 s each on 16 vCPUs (AMD EPYC, Intel Xeon)."]}